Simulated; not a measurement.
{"formula": "Nb15MoO40F", "space_group": "C2", "property": "surface energy and band edges", "of": {"face": "(0 0 1)", "terminations": ["O, with O at 1.21 Å and Mo at 1.45 Å beneath it as cut", "O, with Nb at 0.52 Å, O at 1.07 Å and O at 1.43 Å beneath it as cut"]}, "method": {"name": "r²SCAN on a slab", "program": "dft"}, "notes": ["The cut isn't flat, but goes round some atoms.", "The cut breaks 13.9 Nb–O (2.14 to 2.29 Å) bonds per nm², for the two new faces together.", "The slab's two sides differ, so its energy and stress are their means, and any pair of numbers is in the order of the terminations.", "The slab is bare and stoichiometric. A learned potential (PET-OMat) chose its cut.", "The remaining notes are on the crystal's structure and ground state.", "The gap in r²SCAN is typically 20 to 30% too narrow, by our tests."], "caution": "Some of these results are doubtful; see the notes after them.", "values": {"mean_surface_energy_J_per_m2": null, "ionisation_energy_eV": null, "electron_affinity_eV": null}, "structure": {"cell": {"a": 22.294, "b": 3.861, "c": 20.269, "beta": 114.35}, "sites": [["Nb", "2a", 0, 0, 0], ["Nb", "4c", 0.0051, 0.004, 0.2713], ["Nb", "4c", 0.0984, 0.5077, 0.6873], ["Nb", "4c", 0.13, 1.0041, 0.9217], ["Nb", "4c", 0.1355, 0.9523, 0.1935], ["Nb", "4c", 0.1403, 0.9916, 0.4652], ["Nb", "4c", 0.2288, 0.4969, 0.6109], ["Nb", "4c", 0.2349, 0.5021, 0.8834], ["Mo", "2b", 0, 0.2497, 0.5], ["O", "4c", 0.0117, 0.5027, 0.7174], ["O", "4c", 0.0187, 0.501, 0.5783], ["O", "4c", 0.0663, 1.0018, 0.8246], ["O", "4c", 0.0661, 0.9899, 0.0968], ["O", "4c", 0.0697, -0.0025, 0.2388], ["O", "4c", 0.0683, 1.005, 0.9628], ["O", "4c", 0.0708, 1.0021, 0.5128], ["O", "4c", 0.0711, 0.9989, 0.3762], ["O", "4c", 0.0733, 1.0035, 0.6859], ["O", "4c", 0.1376, 0.4866, 0.199], ["O", "4c", 0.1492, 0.5025, 0.9173], ["O", "4c", 0.1513, 0.4982, 0.4935], ["O", "4c", 0.1549, 0.502, 0.6414], ["O", "4c", 0.1578, 0.5026, 0.7801], ["O", "4c", 0.2043, 1.0021, 0.0218], ["O", "4c", 0.2063, -0.0043, 0.1589], ["O", "4c", 0.2079, 0.993, 0.2985], ["O", "4c", 0.2083, 1.001, 0.4354], ["O", "4c", 0.2112, 0.9984, 0.584], ["O", "4c", 0.2108, 1.0022, 0.8857], ["F", "2a", 0, 0.4992, 0]], "relaxed_in": "r²SCAN", "starting_structure": "a calculated one from the Materials Project", "slab": {"atoms": 114, "thickness_A": 36.9, "surface_cell": {"a": 3.86, "b": 11.31, "gamma": 99.8}}}, "ground_state": {"method": "r²SCAN", "program": "dft", "energy_above_hull_meV_per_atom": 16, "magnetic_order": "none"}, "notes_on_the_results": {"notes": ["As cut, the slab has an electric field inside, from a polar cut or from charge that passes between its sides, and it wasn't relaxed. Another termination of this face needn't have one. Such a field tilts a slab's levels, and makes its energy depend on its thickness. So its figures are unreliable, and none is given as a value."], "on_the_method": {"known_error": "None applies, since it gives no value."}}, "run_times": {"this_property": ["The learned potential PET-OMat, first guess at the structure, which DFT may not use (57 atoms): 21 s on 4 vCPUs (AMD EPYC).", "The learned potential PET-OMat, screening and relaxations of candidate slabs, 7 runs: from 8 s (at most 128 atoms) to 13 min (at most 200 atoms, 6 faces) on 16 vCPUs, summing to 47 min.", "r²SCAN single point, 21 runs: from 33 s (57 atoms, 30 k-points) to 18 min (171 atoms, 28 k-points, cell with vacuum) on 16 vCPUs, summing to 2.2 h.", "r²SCAN single point, 3 runs (228 atoms, 28 k-points, cell with vacuum): 15 to 23 min each on 32 vCPUs (Intel Xeon), summing to 59 min.", "r²SCAN relaxation in a fixed cell, 7 runs (cell with vacuum): from 2.1 min (114 atoms, 5 k-points, 9 steps) to 32 min (228 atoms, 10 k-points, 12 steps) on 16 vCPUs (Intel Xeon), summing to 93 min.", "r²SCAN single point with band energies, 2 runs: 16 s (57 atoms, 12 k-points, bands at 1 k-point) and 8.5 min (171 atoms, 6 k-points, bands at 15 k-points, cell with vacuum) on 16 vCPUs (Intel Xeon).", "HSE06 single point with band energies (57 atoms, 12 k-points, bands at 3 k-points): 2.1 min on 32 vCPUs (Intel Xeon).", "HSE06 single point (114 atoms, 4 k-points, cell with vacuum): 12 min on 16 vCPUs (Intel Xeon).", "Together these used 111 vCPU-hours.", "These runs were for 7 cuts of its faces together."]}}